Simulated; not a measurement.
{"formula": "K7O2I3", "space_group": "Cmmm", "property": "effective masses", "method": {"name": "r²SCAN+rVV10 without spin–orbit coupling or phonons, as the bare bands' conductivity masses, averaged over each edge's carriers at 300 K", "program": "The DFT code and BoltzTraP2 26.3.1", "known_error": "In our tests against HSE06 with spin–orbit coupling, r²SCAN's mean masses were 8% off for the electrons of 12 semiconductors and 13% off for the holes of nine, which were mostly too light."}, "notes": ["A carrier's mass is the harmonic mean over directions.", "The distance to the next band is the least at one k-point, among the states within 0.1 eV of the edge.", "Values are capped at 50 mₑ. A heavier mass is only rough, and the interpolation's noise can make it far too light.", "Coordinates of k are in the reciprocal axes of the conventional cell.", "The remaining notes are on the crystal's structure and ground state.", "The gap in r²SCAN+rVV10 is typically 20 to 30% too narrow, by our tests."], "caution": "The crystal's structure or ground state is in some doubt; see the notes after the results.", "values": {"electron_mass_mₑ": 0.38, "electron_masses_by_direction_mₑ": {"along c": 0.31, "along a": 0.42, "along b": 0.44}, "electron_density_of_states_mass_mₑ": 0.37, "effective_density_of_conduction_states_at_300_K_per_cm3": 5.7e+18, "conduction_bottom_at": "Γ", "distance_to_the_next_conduction_band_eV": 0.62, "hole_mass_mₑ": 1.9, "hole_masses_by_direction_mₑ": {"along c": 0.72, "along a": 6.5, "along b": "over 50"}, "hole_density_of_states_mass_mₑ": 3.5, "effective_density_of_valence_states_at_300_K_per_cm3": 1.6e+20, "valence_top_at": "zone-boundary point k = (0, 1, 0)", "distance_to_the_next_valence_band_eV": 0.02}, "structure": {"cell": {"a": 5.296, "b": 27.196, "c": 5.172}, "sites": [["K", "2a", 0, 0, 0], ["K", "4i", 0, 0.1901, 0], ["K", "4i", 0, 0.4042, 0], ["K", "4j", 0, 0.0962, 0.5], ["O", "4i", 0, 0.0974, 0], ["I", "2c", 0.5, 0, 0.5], ["I", "4j", 0, 0.3121, 0.5]], "relaxed_in": "r²SCAN+rVV10", "starting_structure": "a calculated one from the Alexandria database"}, "ground_state": {"method": "r²SCAN+rVV10", "program": "dft", "energy_above_hull_meV_per_atom": 14, "magnetic_order": "none"}, "notes_on_the_results": {"notes": ["The valence band comes within 0.02 eV of its top at Γ too.", "Holes, whose edge lies at the zone-boundary point k = (0, 1, 0): 0.72 mₑ along c, 6.55 along a and 140 along b, with a harmonic mean of 1.93. Their band comes within 0.02 eV of that edge at Γ, where the gap counts as direct. Their density-of-states mass, with all bands and valleys, is 3.46 mₑ. At the edge's own wavevector, the next band lies 0.06 eV lower. Among the states within 0.1 eV of the edge, that vertical distance falls to about 0.02 eV.", "The remaining notes are on the crystal's structure and ground state.", "The crystal's strongest bonds, judged by their lengths, formed layers before its relaxation, and now form a three-dimensional network."]}, "run_times": {"this_property": ["r²SCAN+rVV10 single point with band energies, 6 runs (12 atoms, 36 k-points): from 4 s (bands at 35 k-points) to 58 s (bands at 320 k-points) on 16 vCPUs, summing to 2.2 min.", "BoltzTraP2, band interpolation and Boltzmann transport (12 atoms, 6 bands, 451 irreducible k-points): 11 s on 4 vCPUs (AMD EPYC).", "Together these used 36 vCPU-minutes."]}}